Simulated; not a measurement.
{"fragment": "SiH2F", "formula": "SiH2F", "face": "Mo₅Si₃(110)", "about": "Part of a network of reactions for the thermal atomic layer deposition of Mo5Si3 on itself. The slab was cut from the crystal at rev-vdW-DF2's lattice (a = 9.661, c = 4.905 Å), and is 6.8 Å thick, with its lowest 39% of atoms held and Si outermost. In rev-vdW-DF2 it had the lowest surface energy of 18 endings of 3 low-index faces that aren't polar, each in its smallest cell, at chemical potentials midway between those of the film's equilibria with its two neighbouring solids. In rev-vdW-DF2's tests of this slab with Cl, CO and an adatom, a finer k-mesh than the energies' moved an energy of adsorption by up to 0.01 eV (0.7%), a wider cell (where the site was the same) by 0.010 eV (0.5%), and more held layers by 0.11 eV (5.8%), where the percentages are of those energies' mean size.", "method": "Plane-wave PAW DFT. rev-vdW-DF2 made the structures and vibrations, from starts that learned potentials proposed, and r²SCAN+rVV10, optB88-vdW and RPBE are single points on those structures. optB88-vdW is close kin to rev-vdW-DF2, so their agreement shows little, and RPBE has no dispersion, so it binds large fragments too weakly. A star marks what is adsorbed. Each fragment is alone in its cell on a clean face, where a film that grows is crowded and rough. Energies are electronic, with no zero-point energy unless they say so. The slab is Mo30Si24, with its lowest 21 atoms held, in a cell of 1.01 nm² by 22.5 Å, with a dipole correction. Its k-mesh is 2×2 shifted for structures and 3×3 for energies, which are extrapolated from a Gaussian smearing of 0.2 eV. Each energy had a search for lower electronic states. rev-vdW-DF2's also tested for a magnet, and the other methods have spin only where it found one. Free molecules and solids were relaxed in rev-vdW-DF2 too, in cells and meshes of their own, and each method has one cutoff for them and the slab. Atoms count as bonded within 1.22 times the sum of their covalent radii plus 0.1 Å, and hollows of different stacking aren't told apart. Wavenumbers are with the slab held still, so by the reduced mass the stretch of a bond to one of its atoms is too low, by up to about half where that atom is much the lighter.", "search": "The learned potential PET-MAD relaxed 40 starts, which were made by docking it at random sites. It then tried 16 changes to the lowest. Another learned potential relaxed 96 more starts. DFT relaxed 2 of the proposed structures.", "known_errors": ["Against 9 binding energies of H, O and small molecules on Ru, Rh and Ir, derived from measurements, the mean absolute error was 0.33 eV (29% of the mean size) in rev-vdW-DF2, 0.49 (43%) in r²SCAN+rVV10, 0.33 (29%) in optB88-vdW and 0.29 (25%) in RPBE. In rev-vdW-DF2, all of them were too strong. RPBE's error is mostly that of NH₃ and two alkanes, which it binds too weakly or not at all. In rev-vdW-DF2, 7 differences between them of over 0.2 eV (0.61 on average) were 25% off, and 100% had the right sign. So rev-vdW-DF2 missed our pass mark (0.2 eV and 25%, with differences under 50% off and 85% right in sign). Trends between faces are barely tested. No measured case had a halogen, a precursor or a large ligand, or was on Mo or a compound.", "A random 75 early fragments were searched again, about three times as hard and from another seed. In rev-vdW-DF2 that found a state over 0.1 eV lower (3% of a mean formation energy) in 6 of them, by at most 0.8 eV. The larger ones among them had had about 50 to 65 starts on PET-MAD, where later ones have 112."], "first_starts_that_became_something_else_on_PET-MAD": {"SiHF* + H*": 2, "SiH* + F* + H*": 1}, "formation_energy_eV": {"reaction": "HF(g) + SiH4(g) → SiH2F* + 1.5 H2(g)", "rev-vdW-DF2": -2.51, "r²SCAN+rVV10": -2.65, "optB88-vdW": -2.51, "RPBE": -1.87, "range": "0.78 eV, 33% of their mean size (0.14 eV without RPBE)", "signs": "agree"}, "in_rev-vdW-DF2": {"bonded": "Si to 2 Mo; H to 1 Mo", "bonds_to_the_slab_Å": {"Si2–Mo(s)": [2.45, 2.7], "H3–Mo(s)": [1.82]}, "own_bonds_Å": {"F1–Si2": 1.63, "Si2–H3": 1.64, "Si2–H4": 1.5}, "bader_charge_e": -0.25, "bader_charges_e": {"F1": -0.87, "Si2": 1.81, "H3": -0.56, "H4": -0.63}, "work_function_eV": {"clean": 4.92, "with_it": 5.1}, "d_band_centre_of_the_bonded_atoms_when_clean_eV": -0.32, "largest_move_of_a_slab_atom_Å": 0.22, "wavenumbers_cm-1": "49 102 177 232 324 478 640 794 810 1380 1555 2115", "poses_and_their_eV_above_it_on_the_structures_mesh": [["Si to 2 Mo; H to 1 Mo", 0.0], ["Si to 1 Mo and 2 Si; H to 1 Mo", 0.59]], "structure_Å": "F1 0.00 0.00 2.26; Si2 0.96 -0.90 1.31; H3 -0.07 -2.15 1.02; H4 1.82 -1.65 2.28; Mo(s) 1.67 -0.08 -0.89; Mo(s) -0.22 -2.12 -0.80"}, "run_times": ["a search for a fragment's poses with the learned potential PET-MAD (58 atoms): 172 s on 16 vCPUs (Intel Xeon).", "relaxations with a learned potential, and not DFT (58 atoms): 16 s on one shared H100.", "rev-vdW-DF2 relaxation of a slab, 3 runs (54 to 58 atoms): 20 to 149 s each on 16 vCPUs (AMD EPYC, Intel Xeon).", "rev-vdW-DF2 single point on a slab, with a search for lower electronic states, 3 runs (54 to 58 atoms): 14 to 441 s each on 16 vCPUs (AMD EPYC, Intel Xeon).", "r²SCAN+rVV10 single point on a slab, with a search for lower electronic states, 2 runs (54 to 58 atoms): 105 to 125 s each on 16 vCPUs (Intel Xeon).", "optB88-vdW single point on a slab, with a search for lower electronic states, 2 runs (54 to 58 atoms): 19 to 28 s each on 16 vCPUs (AMD EPYC).", "RPBE single point on a slab, with a search for lower electronic states, 2 runs (54 to 58 atoms): 16 to 37 s each on 16 vCPUs (AMD EPYC, Intel Xeon).", "rev-vdW-DF2 force constants of an adsorbate by finite differences in the DFT code (58 atoms): 355 s on 16 vCPUs (Intel Xeon)."]}